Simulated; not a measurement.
{"formula": "Ca2RuO4", "space_group": "I4/mmm", "property": "Mössbauer parameters", "of": {"nucleus": "99Ru"}, "method": {"name": "r²SCAN", "program": "dft", "known_error": "In our tests its isomer shifts missed 11 measured ones by 0.06 mm/s on average, of a range of 1.9."}, "notes": ["The parameters are for atoms at rest. Velocities are for the γ ray of 89.4 keV. The coupling is eQVzz, for the excited level's tabulated quadrupole moment Q of +231 mb (Stone, IAEA, INDC(NDS)-0833, 2021).", "The hyperfine field rests on the calculated magnetic order, leaves out its orbital and dipolar parts, which can be as large, and isn't given as a value. In our tests on two oxides, with parallel spins, it was 0.9 and 2.9 times the measured one.", "The isomer shift is against Ru metal, from the density at the nucleus by a straight line that is fitted to the measured shifts of 11 sites. Four of those are complex ions, which we calculated in salts of our own choice. We haven't compared this nucleus's calculated couplings with measured ones.", "The gradients are those of the magnetic state, whose order, uneven filling of the orbitals or slight distortion can give a site a gradient or an asymmetry that the structure's symmetry forbids.", "The gradient at Ru depends on how its open d shell is filled, which spin–orbit coupling, left out here, can change. In our tests on four salts of Fe with nearly degenerate d orbitals, the splittings were mostly 1.6 to 3 times too large.", "The remaining notes are on the crystal's structure and ground state.", "Without a U, r²SCAN can turn an insulating oxide or halide with moments into a metal.", "r²SCAN can give a metal moments that are too large, or that the real one lacks, and can choose the wrong order."], "caution": "Some of these results are doubtful; see the notes after them.", "structure": {"cell": {"a": 3.832, "c": 12}, "sites": [["Ca", "4e", 0, 0, 0.3527], ["Ru", "2a", 0, 0, 0], ["O", "4c", 0, 0.5, 0], ["O", "4e", 0, 0, 0.1688]], "relaxed_in": "r²SCAN", "starting_structure": "a calculated one from the Open Quantum Materials Database"}, "values": {"sites": {"Ru": {"isomer_shift_mm_per_s": -0.22, "quadrupole_coupling_mm_per_s": -0.12, "Vzz_1e21_V_per_m2": -1.58, "asymmetry": 0, "Vzz_axis": "along c (towards a neighbouring O)", "contact_hyperfine_field_T": null}}}, "ground_state": {"method": "r²SCAN", "program": "dft", "energy_above_hull_meV_per_atom": 75, "magnetic_order": "ferromagnetic", "kind_of_order_is_decided_in_this_method": false}, "notes_on_the_results": {"notes": ["At Ru, a coarser mesh of k-points changes the quadrupole coupling by 0.02 mm/s.", "At Ru the calculation gives a contact hyperfine field of −35.8 T, counted as positive along the crystal's net spin moment.", "By Löwdin's projections, Ru's d orbitals hold 6.25 electrons, and dxy + dx²−y² − (dxz + dyz)/2 − dz² is −0.14, with z along the axis of Vzz. These counts move charge from anions to cations, so they compare only between sites with like neighbours, and to about 0.03 electron. A positive imbalance makes Vzz more positive, but uneven p orbitals, which aren't counted, often outweigh it.", "The remaining notes are on the crystal's structure and ground state.", "Another structure of this formula, a measured one (COD 1526044) in space group Pbca, lies 55 meV per atom below the crystal.", "The magnetic order is undecided, since the lowest states are too close to rank with confidence.", "The Ru ions lie on a symmetry axis and, by a rough count from the net moment, may have their d level partly filled, and no run started from a Jahn–Teller distortion that alternates from ion to ion. So r²SCAN could have missed a gap that needs such a distortion, or an order of the orbitals or charges.", "The ground state leaves out spin–orbit coupling, which is strong on Ru, and can change or remove the moments, and with them the order and any gap."]}, "run_times": {"this_property": ["r²SCAN single point with electric field gradients, 2 runs (7 atoms, spin-polarised): 28 s (2,304 k-points) and 37 s (4,608 k-points) on 16 vCPUs (AMD EPYC).", "r²SCAN single point (7 atoms, 1,600 k-points, spin-polarised): 76 s on 4 vCPUs (AMD EPYC).", "Together these used 22 vCPU-minutes."]}}